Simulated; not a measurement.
{"formula": "La2Pd4Au2Ge", "space_group": "I4/mmm", "property": "optical response and colour of a metal", "method": {"name": "r²SCAN", "program": "dft", "known_error": "In our tests on 21 metals, its reflectance near 633 nm missed the measured one by 4 percentage points in the median, but by 19 to 28 in copper, TiN and AuAl₂, and in an earlier test by 38 in VN."}, "notes": ["The spectrum is that of independent particles, without local fields or spin–orbit coupling. The free electrons' damping isn't calculated, but taken as 0.1 eV. The transitions between bands are smeared by 0.1 eV, and their lifetimes, which would smooth peaks and dips, are left out.", "A reflectance is a flat surface's at normal incidence, and the colour is that of its mirror reflection in daylight. They and ε are means over polarisations. The film is free-standing and has that mean ε, and the sunlight is AM1.5G. The sphere is far smaller than the wavelength, and a value for a range is a mean over photon energy.", "r²SCAN puts the filled d bands of Au too high, so any transitions from them begin too low, in a true metal by some tenths of an eV. r²SCAN misplaces the f levels of La, so the transitions from or to them are unreliable.", "The lowest plasmon is taken as the first energy at which ε₁ rises through zero with an ε₂ under 2, or under 5 if that zero is sharp. The strongest peak of energy loss can lie far higher. Over 8 eV ε₁ often grazes zero, so the plasmon can be many eV wide, and another zero could have counted. Its energy hasn't been tested against measurement."], "structure": {"cell": {"a": 6.298, "c": 9.225}, "sites": [["La", "4d", 0, 0.5, 0.25], ["Pd", "8h", 0.2749, 0.2749, 0], ["Au", "4e", 0, 0, 0.2846], ["Ge", "2a", 0, 0, 0]], "relaxed_in": "r²SCAN", "starting_structure": "a calculated one from the Alexandria database"}, "values": {"unscreened_plasma_energy_of_free_electrons_eV": 4.43, "least_unscreened_plasma_energy_over_polarisations_eV": 3.76, "polarisation_of_plasmon_and_onset": "along c", "lowest_plasmon_eV": 10.57, "interband_onset_eV": null, "reflectance_percent": {"450 nm": 45, "550 nm": 47, "633 nm": 58, "650 nm": 59}, "permittivity_at_633_nm": {"ε1": -4.1, "ε2": 13}, "interband_ε2": {"0.5 eV": 54, "0.75 eV": 45, "1 eV": 31, "1.25 eV": 24, "1.5 eV": 20, "2 eV": 13, "3 eV": 10, "5 eV": 5.8}, "plasmonic_quality_−ε1/ε2_at_633_nm": 0.31, "colour_CIELAB": {"L*": 75, "a*": 6, "b*": 4, "C*": 7}, "sunlight_absorbed_by_an_opaque_piece_percent": 41, "daylight_through_a_10_nm_film_percent": 34, "width_of_hyperbolic_range_eV": 0.0, "absorption_of_a_small_sphere_in_water_um2_per_um3": {"400 to 700 nm": 21, "700 to 1350 nm": 5.4}, "mean_interband_ε2_from_800_to_2500_nm": 34}, "ground_state": {"method": "r²SCAN", "program": "dft", "energy_above_hull_meV_per_atom": 108, "magnetic_order": "none"}, "notes_on_the_results": {"notes": ["The free electrons' plasma energy is 4.43 eV (3.8 across c and 5.5 along c). The plasmon is given for light polarised along c, where the crystal conducts best. That polarisation's ε₁ first rises through zero at 2.33 eV, but with an ε₂ of 7.2 that is too damped to count as a plasmon. The lowest zero that is sharp, or has little loss, is the plasmon at 10.57 eV.", "Up to 8 eV, the mean ε₂ of the transitions between bands has a local peak of 7.4 at 6.1 eV. For light polarised along c, the ε₂ of the transitions between bands is already over 1 at 0.3 eV, the lowest energy that is looked at, so no onset is given. A clear window, in which it stays under 1 just above the plasmon, is looked for only where the plasmon lies under 5 eV.", "At 633 nm, by axis, ε is −2.3 + 17i across c and −7.8 + 6.9i along c. Depending on the polarisation, it reflects 54% across c and 67% along c, a contrast of 13 points.", "The absorption of a small sphere of it in water has no strong, clear peak between 0.5 and 5 eV, but rises to 68 μm² per μm³ by 5 eV. The sphere's plasmon needs ε₁ near −3.5 and a small ε₂.", "From 4.95 eV to 6.10 eV, ε₁ is negative for one polarisation and positive for another, and that is the widest of several such stretches. But to count as hyperbolic it has to be larger in size than ε₂ in both, and no such range is 0.05 eV wide. Within that stretch it comes nearest at 5.24 eV, where ε is 1.4 + 6.0i across c and −2.4 + 5.9i along c."]}, "run_times": {"this_property": ["r²SCAN single point with independent-particle optics (9 atoms, 7×7×7 k-mesh, 171 bands, k·p interpolation between the k-points): 2.6 min on 4 vCPUs (Intel Xeon)."]}}